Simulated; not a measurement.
{"formula": "Cr2RuIr9", "space_group": "P4/mmm", "property": "plasma frequency and Fermi velocity", "method": {"name": "r²SCAN", "program": "The DFT code and BoltzTraP2 26.3.1", "known_error": "In our tests on 28 metals, its plasma frequencies missed the measured ones by 13% in the median and were mostly too high, most of all in the magnets Fe and FeSn, at 1.7 and 2.6 times the measured."}, "notes": ["BoltzTraP2 interpolated the bands from 2825 irreducible k-points. The sums over the Fermi surface are at 300 K, without spin–orbit coupling. The plasma frequency is Drude's, unscreened. All electrons are taken to have one mean free path λ, which isn't calculated. Correlations that make electrons heavier are left out.", "These are the figures of the magnetic order that is given, and can change much with that order.", "The remaining notes are on the crystal's structure and ground state.", "r²SCAN puts the magnetic metals Cr, Fe and Co too low in energy beside many of their compounds, so one that has been made can seem unstable, most of all where that element is among its competing phases.", "r²SCAN can give a metal moments that are too large, or that the real one lacks, and can choose the wrong order."], "values": {"plasma_frequency_eV": 5.49, "rms_fermi_velocity_1e5_m_per_s": 4.66, "resistivity_times_mean_free_path_1e-16_ohm_m2": 8.29, "lowest_plasma_frequency_eV": 3.36, "highest_plasma_frequency_eV": 6.29, "resistivity_times_mean_free_path_along_best_axis_1e-16_ohm_m2": 6.31, "resistivity_times_mean_free_path_along_worst_axis_1e-16_ohm_m2": 22.2}, "structure": {"cell": {"a": 3.813, "c": 11.469}, "sites": [["Cr", "2g", 0, 0, 0.337], ["Ru", "1a", 0, 0, 0], ["Ir", "1c", 0.5, 0.5, 0], ["Ir", "2e", 0, 0.5, 0.5], ["Ir", "2h", 0.5, 0.5, 0.3333], ["Ir", "4i", 0, 0.5, 0.1665]], "relaxed_in": "r²SCAN", "starting_structure": "a calculated one from the Alexandria database"}, "ground_state": {"method": "r²SCAN", "program": "dft", "energy_above_hull_meV_per_atom": 5, "magnetic_order": "antiferromagnetic"}, "notes_on_the_results": {"notes": ["The plasma frequency is 6.29 eV in the ab plane and 3.36 along c, with a root mean square of 5.49. On their own k-mesh, these sums have 0.74 states per eV and atom at the Fermi level.", "The resistivity times λ is 6.31 × 10⁻¹⁶ Ω m² in the ab plane and 22.2 along c, with a harmonic mean of 8.29."]}, "run_times": {"this_property": ["r²SCAN single point with band energies, 32 runs (24 atoms, 324 k-points, spin-polarised): from 48 s (bands at 42 k-points) to 2.7 min (bands at 236 k-points) on 16 vCPUs, summing to 62 min.", "BoltzTraP2, band interpolation and Boltzmann transport, 6 runs (24 atoms, 56 bands): from 9 s (42 irreducible k-points) to 1.8 min (2,825 irreducible k-points) on 4 vCPUs (AMD EPYC), summing to 3.1 min.", "Together these used 17 vCPU-hours."]}}